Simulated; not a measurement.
{"subject": "A step of wet etching: the In–As bond of In(OH)₂(H₂O)–AsH₂, attacked in water by H₃O⁺ (hydrolysis), with 4 further water molecules", "context": "The cluster is a free molecule that stands for one site of InAs, with no lattice to hold it. A metal starts with at most four neighbours here, fewer than it has in many solids, and so may react far more easily than its film. Its levels include its uptake of water, which is taken to be fast, so they aren't like for like with a nonmetal's. It can take up only the case's own few waters, which it shares with any second metal, so it may still have too few. The etchant is met in acid baths. Clusters and etchants are crossed systematically, so this needn't be a workable etch, and one step's rate isn't a film's etch rate.", "cluster_smiles": "[OH][In:1]([OH])(<-[OH2])[AsH2:2]", "etchant_smiles": "[OH3+:3]", "numbered_atoms": "1 is the centre, 2 leaves it, and 3 or an atom like it attacks. Protons on N, O, S and halogens are free to move, so the names are of the starting forms.", "total_charge": 1, "method": {"search": "A learned potential (OrbMol-v2), with a correction for the solvent that we fitted to DFT, searched at random for the complexes, intermediates and saddles, with protons passing directly or by way of the other molecules. It kept only paths on which the named etchant breaks the named bond, though a water may bind the centre too, and which leave the cluster's other bonds whole. So an attack by another of the molecules, on another bond or on a capping group may be faster. Most of that search ran on a quicker network that we taught to copy the potential, which then refined the lowest. A second search tried more of the waters on each metal, and other ways of sharing them and their protons, at the minima and saddles of the likelier paths, and a third did so again at those that then seemed to decide the barrier. DFT converged those that seemed clearly lower, and ωB97M-V chose among them. B3LYP-D4 binds each of a metal's ligands about 10 kJ/mol more weakly than ωB97M-V. That, and its liking for H₃O⁺, were then allowed for in choosing those forms, the paths and the side wells. All structures are closed shells, so no path by way of radicals, or of the solid's own electrons and holes, was searched.", "structures_and_vibrations": "B3LYP-D4 in PySCF, in a C-PCM continuum of water with SMD's radii (but at least 2 Å for metals), then converged the lowest candidates, followed each saddle downhill to both its ends by relaxations in short steps, and gave the vibrations, by differences of its forces. Its basis is def2-SVP on H to F, and def2-TZVP on heavier atoms without the main groups' f functions, with diffuse functions on N, chalcogens and halogens. Every structure, vibration and energy here is from DFT or beyond. ", "energies": "Final energies are single points by PySCF, in the def2-TZVPD basis with density fitting, in SMD's continuum of water at 25 °C, with SMD18's radii for Br and I and at least 2 Å for each metal. Elements past Kr have def2's scalar-relativistic core potentials, and there is no other relativity, no spin–orbit coupling and no counterpoise correction. The second continuum is C-PCM, with 1.2 times the van der Waals radii (1.32 Å for H, and at least 2.4 Å for metals) and no surface tensions. The values in a vacuum are on the same structures. There most ions with two or more negative charges don't bind their last electrons, which only the basis holds in. CCSD(T) is a composite estimate of its basis limit in a vacuum, with ωB97M-V's solvation energy added: Hartree–Fock in quadruple zeta, MP2's correlation extrapolated from triple and quadruple zeta (both by PySCF), and Psi4's DLPNO-CCSD(T) less its local MP2 in triple zeta, with its normal cut-offs, but for a tight one on pairs and looser ones on triples. The bases are jun-cc-pV(n+d)Z for H, B to F and Al to Cl, cc-pwCVnZ for the d block, and aug-cc-pwCVnZ less its highest diffuse shell for the heavier p block, with core potentials from Cu on. The d block's outer cores and the heavier p block's d shells are correlated, and other cores are frozen. On 14 small reactions of ours, the local approximation was 0.014 eV (0.6% of their mean size) from canonical CCSD(T) on average, and at most 0.04 eV (3%), and bound every complex a little too weakly.", "charges_and_bond_orders": "Charges, Wiberg's bond orders (both in intrinsic atomic orbitals) and frontier levels are ωB97M-V's in SMD. Atoms are numbered by their lines in that point's own structure, and angles are in degrees.", "free_energies": "A free energy adds to each method's energy the zero-point and thermal terms of a rigid rotor and harmonic oscillator, with Grimme's free-rotor entropy for soft modes, at 1 mol/L. Each state is the lowest arrangement that was found for it, with no symmetry number or entropy of conformers, so values are for one bond. Changes of conformer and of hydrogen bonds, the moves of protons away from an intermediate's centre or within the reactants' and products' complexes, and a metal's uptake of water are all taken to be fast.", "barriers_and_rates": "The barrier is the largest rise in free energy along the path, from the separate reactants, their complex, or any intermediate that is reached before that rise's top. B3LYP-D4, with estimated thermal terms, judges which minima off the path are so reached. But where such a minimum seemed deep enough to raise the barrier, and its way in lay within about 30 kJ/mol of that top, ωB97M-V at 25 °C settles it for all methods. Every method's barrier is along the path that is lowest by ωB97M-V, which needn't be its own lowest. Rates are Eyring's, with no tunnelling or recrossing. The continuum is that of pure water at 25 °C at every temperature, which is a rough stand-in for a hot or concentrated bath, and its own entropy is counted in the energy. Bringing molecules together costs a gas's entropy here, so a barrier from the separate reactants probably grows too fast with temperature, by roughly 15 kJ/mol in 100 K, and these rates give no reliable activation energy."}, "known_errors": "These calculations missed their check against measurements, in every method. On 31 measured rates of molecules in water, ωB97M-V's barriers are 13 kJ/mol (17%) off on average, which is over a hundredfold in rate. It orders 49 of 53 clearly different pairs of molecules' rates rightly, but its differences are about as far off as the measured ones are large. Against 19 etch rates of Si, Ge and their compounds, each taken as one site's barrier, it's 27 kJ/mol (30%) off, and orders only 16 of 21 clear pairs rightly, so it doesn't predict selectivities. Its 22 activation energies are 30 kJ/mol (51%) too low on average. No molecule tested an oxidation, fluoride's attack on Si, or any bond of Si or Ge but Si–O, and nothing tested HfO₂, ZrO₂, a low-k film or any III–V compound but AlN. For metals, ωB97M-V's barriers are 15 kJ/mol (29%) too low on average for eight exchanges on dissolved Al and Ga. Against nine etch rates of metals' oxides they are 44 (54%) too low, and order only 8 of 14 clear pairs rightly. Water's own path also runs in such a bath, so a barrier above water's doesn't mean that this etchant slows the step. In our own tests, three new searches in place of the one, with an earlier and less thorough way of following them up, moved 102 barriers by 4 kJ/mol (6%) on average, 13 of them by over 10, and by at most 26. Converging and vibrating the structures again in a triple-zeta basis on every atom moved 21 smaller cases' barriers by 1.2 kJ/mol (1.4%) on average, and by at most 4. The forces leave out the grid's response. Adding it, on a finer grid, moved 34 structures' free energies by 0.3 kJ/mol on average (0.4% of a typical barrier), and by at most 3.", "separate_reactants": {"about": "The zero of every level is the cluster alone at 1 mol/L, and the etchant together with its waters at 1 mol/L, each in the continuum. Its metal has taken up no more water there, so the other levels include any that it then binds.", "cluster": {"centre": "In2", "centre's_charge": 1.33, "centre's_neighbours": [{"atoms": "In2–As5", "group": "AsH₂, which leaves", "length_ang": 2.59, "bond_order": 0.94, "charge": -0.16}, {"atoms": "In2–O1", "group": "OH", "length_ang": 2.078, "bond_order": 0.55, "charge": -1.02, "hydrogen_bonds_accepted": 0, "angle_from_the_leaving_atom": 128}, {"atoms": "In2–O3", "group": "OH₂", "length_ang": 2.346, "bond_order": 0.23, "charge": -0.73, "hydrogen_bonds_accepted": 0, "angle_from_the_leaving_atom": 106}, {"atoms": "In2–O4", "group": "OH", "length_ang": 2.08, "bond_order": 0.55, "charge": -1.02, "hydrogen_bonds_accepted": 0, "angle_from_the_leaving_atom": 128}], "highest_filled_eV": -8.872, "lowest_empty_eV": 0.272}, "etchant_with_its_waters": {"molecules": "H₃O⁺ + 4 H₂O", "highest_filled_eV": -11.973}}, "mechanism": "hydrolysis, in which the metal's uptake of water isn't counted as a step of its own", "lowest_path_found": [{"point": "the reactants' complex", "molecules": "AsInH₉O₄⁺ + 4 H₂O", "free_energy_at_25_C_kJ_per_mol": {"ωB97M-V": -48.1, "PBE0-D3(BJ)": -48.0, "r²SCAN-D4": -51.6, "LC-ωPBE-D3(BJ)": -42.5, "ωB97M-V in C-PCM": -65.1}, "energy_without_thermal_terms_by_ωB97M-V_kJ_per_mol": -125.5, "centre": "In2", "centre's_charge": 1.31, "centre's_neighbours": [{"atoms": "In2–As5", "group": "AsH₂, which leaves", "length_ang": 2.581, "bond_order": 0.98, "charge": -0.12}, {"atoms": "In2–O1", "group": "OH₂", "length_ang": 2.376, "bond_order": 0.24, "charge": -0.74, "hydrogen_bonds_accepted": 0, "angle_from_the_leaving_atom": 99}, {"atoms": "In2–O3", "group": "OH", "length_ang": 2.086, "bond_order": 0.52, "charge": -0.93, "hydrogen_bonds_accepted": 1, "angle_from_the_leaving_atom": 142}, {"atoms": "In2–O4", "group": "OH₂", "length_ang": 2.389, "bond_order": 0.23, "charge": -0.75, "hydrogen_bonds_accepted": 0, "angle_from_the_leaving_atom": 98}, {"atoms": "In2–O9", "group": "OH₂", "length_ang": 2.249, "bond_order": 0.31, "charge": -0.75, "hydrogen_bonds_accepted": 0, "angle_from_the_leaving_atom": 117}]}, {"point": "saddle 1", "what": "Between the two ends of its descents, H22 moves from O1 to O8, H26 moves from O8 to O10 and H27 moves from O10 to As5.", "unstable_mode_per_cm": "1074i", "that_mode_mostly_changes": ["O10–H27", "As5–H27"], "free_energy_at_25_C_kJ_per_mol": {"ωB97M-V": 47.6, "PBE0-D3(BJ)": 36.9, "r²SCAN-D4": 31.2, "LC-ωPBE-D3(BJ)": 31.9, "ωB97M-V in C-PCM": 48.0}, "energy_without_thermal_terms_by_ωB97M-V_kJ_per_mol": -9.9, "centre": "In2", "centre's_charge": 1.4, "centre's_neighbours": [{"atoms": "In2–As5", "group": "AsH₃, which leaves", "length_ang": 2.59, "bond_order": 0.77, "charge": 0.06}, {"atoms": "In2–O1", "group": "OH", "length_ang": 2.122, "bond_order": 0.45, "charge": -0.89, "hydrogen_bonds_accepted": 2, "angle_from_the_leaving_atom": 110}, {"atoms": "In2–O3", "group": "OH", "length_ang": 2.063, "bond_order": 0.6, "charge": -0.99, "hydrogen_bonds_accepted": 0, "angle_from_the_leaving_atom": 137}, {"atoms": "In2–O4", "group": "OH₂", "length_ang": 2.383, "bond_order": 0.23, "charge": -0.75, "hydrogen_bonds_accepted": 0, "angle_from_the_leaving_atom": 93}, {"atoms": "In2–O9", "group": "OH₂", "length_ang": 2.336, "bond_order": 0.25, "charge": -0.75, "hydrogen_bonds_accepted": 0, "angle_from_the_leaving_atom": 93}], "other_changing_bonds": [{"atoms": "As5–H27", "length_ang": 1.711, "bond_order": 0.6}, {"atoms": "O10–H27", "length_ang": 1.32, "bond_order": 0.32}]}, {"point": "intermediate 1", "what": "an intermediate with the bond whole, and no new group other than water on the metal", "molecules": "AsInH₁₁O₅⁺ + 3 H₂O", "free_energy_at_25_C_kJ_per_mol": {"ωB97M-V": -9.5, "PBE0-D3(BJ)": 0.6, "r²SCAN-D4": -14.4, "LC-ωPBE-D3(BJ)": -18.8, "ωB97M-V in C-PCM": -9.5}, "energy_without_thermal_terms_by_ωB97M-V_kJ_per_mol": -73.9, "centre": "In2", "centre's_charge": 1.47, "centre's_neighbours": [{"atoms": "In2–As5", "group": "AsH₃, which leaves", "length_ang": 2.734, "bond_order": 0.53, "charge": 0.3}, {"atoms": "In2–O1", "group": "OH₂", "length_ang": 2.296, "bond_order": 0.27, "charge": -0.74, "hydrogen_bonds_accepted": 0, "angle_from_the_leaving_atom": 93}, {"atoms": "In2–O3", "group": "OH₂", "length_ang": 2.297, "bond_order": 0.27, "charge": -0.74, "hydrogen_bonds_accepted": 0, "angle_from_the_leaving_atom": 179}, {"atoms": "In2–O4", "group": "OH", "length_ang": 2.125, "bond_order": 0.46, "charge": -0.89, "hydrogen_bonds_accepted": 2, "angle_from_the_leaving_atom": 94}, {"atoms": "In2–O6", "group": "OH₂", "length_ang": 2.316, "bond_order": 0.26, "charge": -0.74, "hydrogen_bonds_accepted": 0, "angle_from_the_leaving_atom": 93}, {"atoms": "In2–O9", "group": "OH", "length_ang": 2.102, "bond_order": 0.51, "charge": -0.94, "hydrogen_bonds_accepted": 1, "angle_from_the_leaving_atom": 97}], "imaginary_modes_counted_as_real_per_cm": ["37i"]}, {"point": "saddle 2", "what": "Between the two ends of its descents, In2–As5 breaks.", "unstable_mode_per_cm": "41i", "that_mode_mostly_changes": ["In2–As5"], "free_energy_at_25_C_kJ_per_mol": {"ωB97M-V": 10.6, "PBE0-D3(BJ)": 34.2, "r²SCAN-D4": 12.3, "LC-ωPBE-D3(BJ)": 12.9, "ωB97M-V in C-PCM": 5.5}, "energy_without_thermal_terms_by_ωB97M-V_kJ_per_mol": -50.3, "centre": "In2", "centre's_charge": 1.52, "centre's_neighbours": [{"atoms": "In2–As5", "group": "AsH₃, which leaves", "length_ang": 3.28, "bond_order": 0.23, "charge": 0.19}, {"atoms": "In2–O1", "group": "OH₂", "length_ang": 2.371, "bond_order": 0.23, "charge": -0.74, "hydrogen_bonds_accepted": 0, "angle_from_the_leaving_atom": 70}, {"atoms": "In2–O6", "group": "OH₂", "length_ang": 2.367, "bond_order": 0.23, "charge": -0.72, "hydrogen_bonds_accepted": 0, "angle_from_the_leaving_atom": 71}, {"atoms": "In2–O7", "group": "OH", "length_ang": 2.065, "bond_order": 0.55, "charge": -0.93, "hydrogen_bonds_accepted": 1, "angle_from_the_leaving_atom": 89}, {"atoms": "In2–O8", "group": "OH₂", "length_ang": 2.346, "bond_order": 0.25, "charge": -0.74, "hydrogen_bonds_accepted": 0, "angle_from_the_leaving_atom": 143}, {"atoms": "In2–O9", "group": "OH", "length_ang": 2.064, "bond_order": 0.55, "charge": -0.93, "hydrogen_bonds_accepted": 1, "angle_from_the_leaving_atom": 86}, {"atoms": "In2–O10", "group": "OH₂", "length_ang": 2.355, "bond_order": 0.23, "charge": -0.72, "hydrogen_bonds_accepted": 0, "angle_from_the_leaving_atom": 141}], "other_imaginary_modes_counted_as_real_per_cm": ["36i"]}, {"point": "the products' complex", "molecules": "InH₁₀O₆⁺ + AsH₃ + 2 H₂O", "free_energy_at_25_C_kJ_per_mol": {"ωB97M-V": -12.1, "PBE0-D3(BJ)": 7.2, "r²SCAN-D4": -12.5, "LC-ωPBE-D3(BJ)": -13.0, "ωB97M-V in C-PCM": -14.8}, "energy_without_thermal_terms_by_ωB97M-V_kJ_per_mol": -66.9, "centre": "In2", "centre's_charge": 1.6, "centre's_neighbours": [{"atoms": "In2–As5", "group": "AsH₃, which leaves", "length_ang": 4.562, "bond_order": 0, "charge": 0.13}, {"atoms": "In2–O1", "group": "OH₂", "length_ang": 2.279, "bond_order": 0.28, "charge": -0.74, "hydrogen_bonds_accepted": 0}, {"atoms": "In2–O3", "group": "OH₂", "length_ang": 2.305, "bond_order": 0.25, "charge": -0.71, "hydrogen_bonds_accepted": 0}, {"atoms": "In2–O4", "group": "OH", "length_ang": 2.077, "bond_order": 0.53, "charge": -0.94, "hydrogen_bonds_accepted": 1}, {"atoms": "In2–O6", "group": "OH₂", "length_ang": 2.288, "bond_order": 0.27, "charge": -0.71, "hydrogen_bonds_accepted": 0}, {"atoms": "In2–O8", "group": "OH₂", "length_ang": 2.282, "bond_order": 0.28, "charge": -0.74, "hydrogen_bonds_accepted": 0}, {"atoms": "In2–O9", "group": "OH", "length_ang": 2.078, "bond_order": 0.53, "charge": -0.94, "hydrogen_bonds_accepted": 1}]}], "barrier": {"at_25_C_kJ_per_mol": {"ωB97M-V": 95.8, "PBE0-D3(BJ)": 84.9, "r²SCAN-D4": 82.8, "LC-ωPBE-D3(BJ)": 74.4, "ωB97M-V in C-PCM": 113.0}, "range_over_the_methods_kJ_per_mol": 38.6, "that_range_as_percent_of_ωB97M-V's_barrier": 40, "by_ωB97M-V_it_runs": "from the reactants' complex to saddle 1", "its_parts_by_ωB97M-V_kJ_per_mol": {"energy_in_a_vacuum": 195.6, "the_continuum": -80.1, "zero_point_energy": -19.5, "thermal_enthalpy": -0.4, "minus_T_times_entropy": 0.2}, "the_same_rise_by_the_structures'_B3LYP-D4_kJ_per_mol": 92.9}, "rates": [{"celsius": 25, "barrier_by_ωB97M-V_kJ_per_mol": 95.8, "log10_of_the_rate_per_second_with_1_mol_per_L_of_etchant": {"ωB97M-V": -4.0, "PBE0-D3(BJ)": -2.1, "r²SCAN-D4": -1.7, "LC-ωPBE-D3(BJ)": -0.2, "ωB97M-V in C-PCM": -7.0}}, {"celsius": 80, "barrier_by_ωB97M-V_kJ_per_mol": 95.9, "log10_of_the_rate_per_second_with_1_mol_per_L_of_etchant": {"ωB97M-V": -1.3, "PBE0-D3(BJ)": 0.3, "r²SCAN-D4": 0.6, "LC-ωPBE-D3(BJ)": 1.8, "ωB97M-V in C-PCM": -3.9}}, {"celsius": 160, "barrier_by_ωB97M-V_kJ_per_mol": 96.1, "log10_of_the_rate_per_second_with_1_mol_per_L_of_etchant": {"ωB97M-V": 1.4, "PBE0-D3(BJ)": 2.7, "r²SCAN-D4": 2.9, "LC-ωPBE-D3(BJ)": 3.9, "ωB97M-V in C-PCM": -0.7}}], "net_reaction": {"about": "That bond's reaction with the neutral reagent, between separate molecules in the continuum with no explicit water, each at 1 mol/L but for water, which is pure. Against eight measured equilibria, ωB97M-V's net reactions are 28 kJ/mol (109%) too favourable for the four in which HF replaces a borate's OH, and 6 (47%) off on average for the rest.", "smiles": "O + [OH][In]([OH])(<-[OH2])[AsH2] >> [AsH3] + [OH][In]([OH])([OH])<-[OH2]", "free_energy_at_25_C_kJ_per_mol": {"ωB97M-V": 39.3, "PBE0-D3(BJ)": 50.1, "r²SCAN-D4": 41.3, "LC-ωPBE-D3(BJ)": 35.0, "CCSD(T)": 39.5, "ωB97M-V in C-PCM": 41.1}, "energy_without_thermal_terms_by_ωB97M-V_kJ_per_mol": 62.0}, "starts_in_the_search": 10023, "series": ["In(OH)₂(H₂O) bound to an element of group V, in which what changes is the group that leaves", "M(OH)₂(H₂O)–AsH₂, in which what changes is the element M", "In(OH)₂(H₂O)–AsH₂ with each etchant"], "structures_ang": {"the separate cluster": ["O -0.539 2.284 -0.703", "In -0.107 0.570 0.389", "O -0.529 -0.839 -1.438", "O -1.982 0.349 1.265", "As 2.180 -0.184 1.342", "H 0.273 2.638 -1.095", "H -0.407 -1.780 -1.226", "H -1.444 -0.767 -1.762", "H -1.946 -0.334 1.951", "H 2.767 -0.292 -0.064", "H 1.734 -1.646 1.341"], "the reactants' complex": ["O 0.124 -1.429 -2.469", "In -1.107 0.278 -1.367", "O 0.723 1.251 -1.137", "O -1.913 1.696 0.379", "As -3.227 0.276 -2.840", "O 1.386 -2.346 -0.255", "O 1.657 0.638 2.923", "O -0.972 0.295 2.500", "O -1.030 -1.242 0.287", "O 2.455 0.034 0.389", "H 0.703 -1.067 -3.159", "H 0.573 2.152 -0.813", "H -1.651 1.311 1.253", "H -2.883 1.737 0.388", "H -3.385 1.788 -2.687", "H -2.404 0.421 -4.118", "H -0.016 0.455 2.737", "H -0.197 -1.776 0.233", "H 1.945 -1.576 0.030", "H 1.911 1.552 3.123", "H 2.021 0.459 2.018", "H -1.436 0.087 3.325", "H 0.721 -1.869 -1.814", "H 1.849 -3.156 0.004", "H -1.016 -0.792 1.174", "H 3.349 0.281 0.111", "H 1.818 0.543 -0.215"], "saddle 1": ["O 1.219 -0.319 1.036", "In -0.615 -1.300 0.616", "O -0.793 -3.124 1.562", "O -1.519 -0.223 2.541", "As -2.033 0.142 -1.002", "O 1.189 -0.658 -2.893", "O 0.578 1.408 2.945", "O 1.731 1.252 -0.994", "O 0.368 -2.497 -1.132", "O -0.416 2.601 -1.664", "H 1.926 -0.960 1.205", "H -1.211 -2.991 2.425", "H -2.330 0.262 2.319", "H 1.063 1.251 3.768", "H -2.394 -0.727 -2.175", "H -3.384 0.329 -0.367", "H 0.437 -0.331 -3.410", "H 1.431 0.087 -2.291", "H -0.854 0.466 2.818", "H 1.142 -3.015 -0.859", "H 0.975 0.781 2.273", "H 1.594 0.665 -0.180", "H -0.626 3.298 -1.018", "H 0.695 -1.853 -1.825", "H 2.602 1.665 -0.903", "H 0.461 2.195 -1.371", "H -1.237 1.596 -1.425"], "intermediate 1": ["O 0.212 -2.257 -0.925", "In 0.391 -0.099 -0.160", "O -0.374 -0.879 1.860", "O -1.666 0.203 -0.599", "As 1.263 0.824 -2.581", "O 0.431 2.017 0.778", "O 2.523 1.512 2.358", "O -2.718 0.407 1.823", "O 2.278 -0.508 0.670", "O -2.402 -2.199 -1.447", "H -0.743 -2.423 -1.168", "H 0.213 -0.649 2.599", "H -1.762 0.934 -1.229", "H -2.265 -1.237 -1.204", "H 0.494 1.966 -3.187", "H 2.667 1.357 -2.659", "H -0.383 2.210 1.271", "H 1.267 -0.150 -3.726", "H 1.172 2.020 1.447", "H 2.578 0.714 1.749", "H 3.326 2.028 2.191", "H -2.477 0.403 0.851", "H 0.439 -2.913 -0.246", "H -3.519 -0.134 1.897", "H 2.948 -0.485 -0.030", "H -1.257 -0.460 2.056", "H -2.635 -2.202 -2.388"], "saddle 2": ["O -0.748 -0.775 -1.882", "In 0.125 -0.150 0.232", "O -1.300 -1.495 3.354", "O 1.451 -0.063 -3.241", "As -0.858 2.527 -1.390", "O 0.356 1.731 1.651", "O -1.778 -0.310 1.019", "O 1.065 -0.864 2.258", "O 1.963 0.180 -0.647", "O 0.473 -2.460 -0.069", "H -1.524 -0.249 -2.130", "H -1.607 -0.934 4.082", "H 1.784 0.062 -2.305", "H 0.257 -2.999 0.710", "H -2.199 2.427 -2.098", "H -1.073 3.951 -0.900", "H 1.143 1.660 2.217", "H -0.081 2.931 -2.631", "H 0.446 2.573 1.176", "H -2.340 -0.814 0.410", "H 1.972 -0.793 -3.608", "H 0.304 -1.166 2.826", "H -0.042 -0.555 -2.550", "H 1.654 -1.631 2.168", "H 2.291 1.056 -0.389", "H -1.632 -1.057 2.517", "H -0.104 -2.784 -0.780"], "the products' complex": ["O 0.901 -1.275 -2.081", "In -0.433 -0.524 -0.393", "O -1.154 -2.685 -0.036", "O -2.048 -0.373 -1.690", "As 0.523 1.691 3.479", "O -1.692 0.236 1.359", "O -1.023 -1.386 -3.919", "O 0.261 1.603 -0.836", "O 1.178 -0.848 0.879", "O 2.582 1.376 0.444", "H 0.327 -1.402 -2.890", "H -0.852 -3.067 0.805", "H -2.349 0.546 -1.743", "H 2.162 0.505 0.712", "H 1.771 0.893 3.821", "H 1.296 2.901 2.977", "H -1.143 0.699 2.035", "H 0.347 2.241 4.887", "H -2.378 0.872 1.095", "H -1.532 -0.942 -3.178", "H -0.952 -0.723 -4.623", "H 1.174 1.700 -0.435", "H 1.321 -2.131 -1.900", "H 0.354 1.792 -1.784", "H 0.879 -0.814 1.801", "H -2.120 -2.791 -0.042", "H 2.599 1.908 1.255"]}, "run_times": ["search by a learned potential (OrbMol-v2) plus a model of solvation (27 atoms): 534 s on 32 vCPUs (AMD EPYC).", "convergence of saddles, with the descents to their ends, by B3LYP-D4 in C-PCM water, in PySCF, 3 runs (27 atoms): 792 to 969 s each on 8 vCPUs (AMD EPYC, Intel Xeon).", "relaxation of the lowest candidates by B3LYP-D4 in C-PCM water, in PySCF, 5 runs (27 atoms): 390 to 604 s each on 8 vCPUs (AMD EPYC, Intel Xeon).", "search by a learned potential (OrbMol-v2) plus a model of solvation, 5 runs (11 to 27 atoms): 110 to 966 s each on 16 vCPUs (AMD EPYC, Intel Xeon).", "vibrations by B3LYP-D4 in C-PCM water, in PySCF, 6 runs (27 atoms): 994 to 1,170 s each on 16 vCPUs (AMD EPYC, Intel Xeon).", "def2-TZVPD single points in PySCF, in four functionals in SMD water, and in ωB97M-V also in C-PCM and a vacuum, 13 runs (3 to 27 atoms): 18 to 1,354 s each on 4 vCPUs (AMD EPYC, Intel Xeon).", "relaxation of the lowest candidates by B3LYP-D4 in C-PCM water, in PySCF, 5 runs (3 to 16 atoms): 17 to 184 s each on 4 vCPUs (AMD EPYC, Intel Xeon).", "vibrations by B3LYP-D4 in C-PCM water, in PySCF, 5 runs (3 to 16 atoms): 7 to 362 s each on 4 vCPUs (AMD EPYC).", "search by a learned potential (OrbMol-v2) plus a model of solvation, 3 runs (3 to 10 atoms): 10 to 211 s each on 4 vCPUs (AMD EPYC)."]}